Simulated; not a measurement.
{"formula": "Ca2InGaS5", "space_group": "Cmc2_1", "property": "second-order optical susceptibility", "method": {"name": "r²SCAN perturbation theory to third order, for the electrons at low frequency with the ions held", "program": "The DFT code, with our own scripts for the figures over directions", "known_error": "In our tests on 17 crystals with gaps over 1.5 eV in r²SCAN, a main entry was typically 15% from the one measured with infrared light and at worst 3 times it, in NaNO₂, and small entries were far rougher."}, "notes": ["The response has local fields but no excitons, and keeps r²SCAN's own gap, which is about 2.3 eV on its k-mesh, though a mesh can miss the band edges.", "d is half of χ⁽²⁾, in Voigt's notation with x, y and z along a, b and c. Symmetry, and Kleinman's at low frequency, gives the entries that aren't listed, and all change sign in the inverted crystal.", "A powder's d is Kurtz and Perry's root mean square over orientations, which ignores phase matching. The largest d is a size, without its sign.", "Miller's ratio is the powder's d over the cube of the mean linear susceptibility.", "The remaining notes are on the crystal's structure and ground state.", "The gap in r²SCAN is typically 20 to 30% too narrow, by our tests."], "structure": {"cell": {"a": 3.775, "b": 17.378, "c": 11.868}, "sites": [["Ca", "4a", 0, 0.1084, 0], ["Ca", "4a", 0, 0.1234, 0.3584], ["In", "4a", 0, 0.2175, 0.6403], ["Ga", "4a", 0, 0.4418, 0.2315], ["S", "4a", 0, 0.0451, 0.6221], ["S", "4a", 0, 0.2829, 0.9905], ["S", "4a", 0, 0.3153, 0.2895], ["S", "4a", 0, 0.3603, 0.6723], ["S", "4a", 0, 0.5006, 0.3976]], "relaxed_in": "r²SCAN", "starting_structure": "a calculated one from the Alexandria database"}, "values": {"powder_d_pm_per_V": 5.27, "largest_d_with_pump_and_harmonic_polarised_alike_pm_per_V": 9.43, "light_polarised_for_that_d": "at θ = 52° from z and φ = 0° from x", "d_pm_per_V": {"d31": -7.58, "d33": -3.14, "d32": 1.68}, "refractive_indices_for_light_polarised": {"along a": 2.445, "along b": 2.37, "along c": 2.398}, "miller_ratio_pm_per_V": 0.048}, "ground_state": {"method": "r²SCAN", "program": "dft", "energy_above_hull_meV_per_atom": 37, "magnetic_order": "none"}, "run_times": {"this_property": ["r²SCAN DFPT Raman tensors and χ⁽²⁾ with their ground state (18 atoms, 24 k-points, 162-point k-mesh for the density and further k-points of its own for the field's response): 3.1 min on 16 vCPUs (AMD EPYC)."]}}